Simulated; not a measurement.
{"formula": "Ba3CoO5", "space_group": "I4/mcm", "property": "electric field gradients and quadrupole couplings", "method": {"name": "r²SCAN+U (U = 2.3 eV on Co)", "program": "dft", "known_error": "In our tests on 74 crystals, none a known magnet or with a U, 83 quadrupole couplings lay typically 10% from the measured ones, but small ones can be far off, and in four salts with nearly degenerate d orbitals Fe's Mössbauer splittings were mostly 1.6 to 3 times too large."}, "notes": ["The gradients are for atoms at rest. Vzz is the tensor's principal value of largest size. A coupling is the size of eQVzz/h, for the isotope's tabulated quadrupole moment Q (Stone, IAEA, INDC(NDS)-0833, 2021). A site's number counts its element's sites in the structure's order.", "The gradients are those of the magnetic state, whose order, uneven filling of the orbitals or slight distortion can give a site a gradient or an asymmetry that the structure's symmetry forbids. Where it makes a site's atoms differ, the largest is given. An NQR line leaves out the hyperfine field of that order, which would split it.", "The remaining notes are on the crystal's structure and ground state.", "In our tests on oxides, the gap in r²SCAN with a U missed measured ones by 0.5 eV on average, and was about as often too wide as too narrow.", "r²SCAN+U can choose the wrong magnetic order, or give one to a crystal that really has none."], "values": {"sites": {"Ba1": {"Vzz_1e21_V_per_m2": -7.12, "asymmetry": 0.0, "isotope": "137Ba", "quadrupole_coupling_size_MHz": 40.7, "highest_NQR_line_MHz": 20.3}, "Ba2": {"Vzz_1e21_V_per_m2": -14.3, "asymmetry": 0.06, "isotope": "137Ba", "quadrupole_coupling_size_MHz": 81.7, "highest_NQR_line_MHz": 40.9}, "Co": {"Vzz_1e21_V_per_m2": -2.33, "asymmetry": 0.0, "Vzz_axis": "along c", "isotope": "59Co", "quadrupole_coupling_size_MHz": 23.7, "highest_NQR_line_MHz": 5.08}, "O1": {"Vzz_1e21_V_per_m2": 2.19, "asymmetry": 0.0, "isotope": "17O", "quadrupole_coupling_size_MHz": 1.36, "highest_NQR_line_MHz": 0.407}, "O2": {"Vzz_1e21_V_per_m2": 2.8, "asymmetry": 0.3, "isotope": "17O", "quadrupole_coupling_size_MHz": 1.73, "highest_NQR_line_MHz": 0.51}}}, "structure": {"cell": {"a": 7.282, "c": 11.655}, "sites": [["Ba", "4a", 0, 0, 0.25], ["Ba", "8h", 0.1763, 0.6763, 0], ["Co", "4b", 0, 0.5, 0.25], ["O", "4c", 0, 0, 0], ["O", "16l", 0.1382, 0.6382, 0.3434]], "relaxed_in": "r²SCAN+U (U = 2.3 eV on Co)", "starting_structure": "a calculated one from the Materials Project"}, "ground_state": {"method": "r²SCAN+U", "program": "dft", "energy_above_hull_meV_per_atom": 0, "magnetic_order": "antiferromagnetic"}, "notes_on_the_results": {"notes": ["By Löwdin's projections, Co's d orbitals hold 6.90 electrons, and dxy + dx²−y² − (dxz + dyz)/2 − dz² is −0.01, with z along the axis of Vzz. These counts move charge from anions to cations, so they compare only between sites with like neighbours, and to about 0.03 electron. A positive imbalance makes Vzz more positive, but uneven p orbitals, which aren't counted, often outweigh it."]}, "run_times": {"this_property": ["r²SCAN+U single point with electric field gradients (36 atoms, 64 k-points, spin-polarised): 35 s on 16 vCPUs (AMD EPYC).", "r²SCAN+U single point (36 atoms, 64 k-points, spin-polarised): 33 s on 16 vCPUs (AMD EPYC).", "Together these used 18 vCPU-minutes."]}}